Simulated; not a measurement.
{"formula": "C12H16F6N2O4V2", "space_group": "P-1", "property": "effective masses", "method": {"name": "r²SCAN+rVV10 without spin–orbit coupling or phonons, as the bare bands' conductivity masses, averaged over each edge's carriers at 300 K", "program": "The DFT code and BoltzTraP2 26.3.1", "known_error": "We have no test on magnets or on bands as narrow as its electrons' and holes', whose masses depend strongly on the functional, and whose real carriers often hop as small polarons."}, "notes": ["A carrier's mass is the harmonic mean over directions.", "The distance to the next band is the least at one k-point, among the states within 0.1 eV of the edge.", "The moments are held in their order, which a real crystal may have lost at 300 K. Another order, even of nearly the same energy, can halve or double a heavy mass.", "Values are capped at 50 mₑ. A heavier mass is only rough, and the interpolation's noise can make it far too light.", "The remaining notes are on the crystal's structure and ground state.", "Without a U, the gap in r²SCAN+rVV10 of a compound with moments on an open d shell can be several times too narrow.", "r²SCAN+rVV10 can choose the wrong magnetic order, or give one to a crystal that really has none."], "caution": "Some of these results are doubtful; see the notes after them.", "values": {"electron_mass_mₑ": 27, "electron_masses_by_direction_mₑ": {"along a": 13, "at 8° from c": 36, "at 4° from the normal to the ac plane": "over 50"}, "electron_density_of_states_mass_mₑ": 10, "effective_density_of_conduction_states_at_300_K_per_cm3": 8.2e+20, "distance_to_the_next_conduction_band_of_its_spin_eV": 0.0, "hole_mass_mₑ": "over 50", "hole_masses_by_direction_mₑ": {"along a": "over 50", "at 7° from c": "over 50", "normal to the ac plane": "over 50"}, "hole_density_of_states_mass_mₑ": 27, "effective_density_of_valence_states_at_300_K_per_cm3": 3.4e+21, "distance_to_the_next_valence_band_of_its_spin_eV": 0.0}, "structure": {"cell": {"a": 3.851, "b": 10.266, "c": 11, "alpha": 63.05, "beta": 82.94, "gamma": 87.03}, "sites": [["N", "2i", 0.1423, 0.2559, 0.0795], ["H", "2i", 0.082, 0.4257, 0.133], ["H", "2i", 0.0728, 0.3906, 0.4686], ["H", "2i", 0.1989, 0.0814, 0.0338], ["H", "2i", 0.1747, 0.0828, 0.7523], ["H", "2i", 0.3089, 0.3213, -0.0077], ["H", "2i", 0.307, 0.7192, 0.6541], ["H", "2i", 0.4691, 0.3908, 0.4753], ["H", "2i", 0.4637, 0.8821, 0.4518], ["V", "2i", 0.3303, 0.6598, 0.2502], ["C", "2i", 0.0092, 0.3138, 0.1631], ["C", "2i", 0.0773, 0.1176, 0.107], ["C", "2i", 0.1269, 0.971, 0.7742], ["C", "2i", 0.1961, 0.7698, 0.7173], ["C", "2i", 0.2623, 0.9167, 0.6819], ["C", "2i", 0.4593, 0.0147, 0.5538], ["O", "2i", 0.2935, 0.4271, 0.4098], ["O", "2i", 0.3482, 0.8264, 0.1363], ["F", "2i", 0.175, 0.3769, 0.723], ["F", "2i", 0.2613, 0.6944, 0.4117], ["F", "2i", 0.409, 0.5737, 0.127]], "relaxed_in": "r²SCAN+rVV10", "starting_structure": "a measured one from the Crystallography Open Database"}, "ground_state": {"method": "r²SCAN+rVV10", "program": "dft", "energy_above_hull_meV_per_atom": 151, "magnetic_order": "antiferromagnetic"}, "notes_on_the_results": {"notes": ["Electrons: 13.4 mₑ along a, 35.9 at 8° from c and 110 at 4° from the normal to the ac plane, with a harmonic mean of 26.8. Their density-of-states mass, with all bands and valleys, is 10.2 mₑ. At the edge's own wavevector, the next band of its spin lies 0.07 eV higher. Among the states within 0.1 eV of the edge, that vertical distance falls to zero.", "Holes: 95 mₑ along a, 3100 at 7° from c and 50000 normal to the ac plane, with a harmonic mean of 280. Their density-of-states mass, with all bands and valleys, is 26.6 mₑ. At the edge's own wavevector, the next band of its spin lies 0.01 eV lower. Among the states within 0.1 eV of the edge, that vertical distance falls to zero.", "The gap of these bands, 0.88 eV, is well under HSE06's, 2.95, but HSE06 can overstate the gaps of such compounds, so either may be the nearer.", "The magnetic cell is twice as large as the crystal's primitive cell. That folds the bands, so the next band can be the same one, brought from another wavevector."]}, "run_times": {"this_property": ["r²SCAN+rVV10 single point with band energies, 4 runs (84 atoms, 60 k-points, spin-polarised): from 70 s (bands at 42 k-points) to 4.7 min (bands at 320 k-points) on 16 vCPUs (AMD EPYC), summing to 11 min.", "BoltzTraP2, band interpolation and Boltzmann transport (84 atoms, 8 bands, 42 irreducible k-points): 3 s on 4 vCPUs (AMD EPYC).", "Together these used 3.1 vCPU-hours."]}}